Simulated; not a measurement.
{"formula": "Ca2Cu2Ga", "space_group": "C2/c", "property": "electric field gradients and quadrupole couplings", "method": {"name": "r²SCAN", "program": "dft", "known_error": "In our tests on 74 crystals, 83 quadrupole couplings of various elements lay typically 10% from the measured ones, and within 25% four times in five, though small ones can be far off."}, "notes": ["The gradients are for atoms at rest. Vzz is the tensor's principal value of largest size. A coupling is the size of eQVzz/h, for the isotope's tabulated quadrupole moment Q (Stone, IAEA, INDC(NDS)-0833, 2021)."], "caution": "Some of these results are doubtful; see the notes after them.", "structure": {"cell": {"a": 9.431, "b": 5.608, "c": 7.922, "beta": 102.31}, "sites": [["Ca", "8f", 0.1517, 0.1303, 0.1526], ["Cu", "8f", 0.1285, 0.3684, 0.5], ["Ga", "4e", 0, 0.631, 0.25]], "relaxed_in": "r²SCAN", "starting_structure": "a calculated one from the Alexandria database"}, "values": {"sites": {"Ca": {"Vzz_1e21_V_per_m2": 1.88, "asymmetry": 0.68, "isotope": "43Ca", "quadrupole_coupling_size_MHz": 1.85, "highest_NQR_line_MHz": 0.378}, "Cu": {"Vzz_1e21_V_per_m2": 6.5, "asymmetry": 0.07, "Vzz_axis": "at 89° to its shortest bond (to Ga)", "isotope": "63Cu", "quadrupole_coupling_size_MHz": 34.6, "highest_NQR_line_MHz": 17.3}, "Ga": {"Vzz_1e21_V_per_m2": -2.0, "asymmetry": 0.82, "isotope": "69Ga", "quadrupole_coupling_size_MHz": 8.27, "highest_NQR_line_MHz": 4.58}}}, "ground_state": {"method": "r²SCAN", "program": "dft", "energy_above_hull_meV_per_atom": 12, "magnetic_order": "none"}, "notes_on_the_results": {"notes": ["Among the atoms of Cu, Vzz lies along 2 different directions.", "By Löwdin's projections, Cu's d orbitals hold 9.75 electrons, and dxy + dx²−y² − (dxz + dyz)/2 − dz² is −0.02, with z along the axis of Vzz. These counts move charge from anions to cations, so they compare only between sites with like neighbours, and to about 0.03 electron. A positive imbalance makes Vzz more positive, but uneven p orbitals, which aren't counted, often outweigh it.", "At Ca and Ga, a coarser mesh of k-points may change the gradient by up to a quarter, or by 0.04 × 10²¹ V/m² where it is small.", "Where the asymmetry is near 1, Vzz's sign and axis say little.", "The remaining notes are on the crystal's structure and ground state.", "The crystal lies 12 meV per atom above another structure of this formula, one from the Materials Project in space group Immm."]}, "run_times": {"this_property": ["r²SCAN single point with electric field gradients, 2 runs (10 atoms): 20 s (1,008 k-points) and 42 s (2,025 k-points) on 16 vCPUs (AMD EPYC).", "r²SCAN single point (10 atoms, 405 k-points): 15 s on 16 vCPUs (AMD EPYC).", "Together these used 21 vCPU-minutes."]}}